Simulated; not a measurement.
{"formula": "Ba2Si2Te5", "space_group": "Pna2_1", "property": "relaxed structure and formation energy", "method": {"name": "r²SCAN+rVV10", "program": "dft"}, "notes": ["A learned potential took the relaxation's first steps, and DFT finished it. No distortion of lower symmetry was looked for, except any that an order of spins or orbitals brings, so the crystal may be unstable against one.", "The values with spin–orbit coupling rest on a further run, with no atom moved. All the others leave it out.", "The hull is built from a list of measured and predicted phases of these elements, in the same method. Most of those were relaxed by a learned potential and then loosely by DFT, which in a few left the potential's cell as it was.", "A label such as Ba1 counts that element's sites, in the structure's order.", "The formation energy is relative to bcc Ba, diamond Si and trigonal Te.", "Our list of phases has no other structure of this formula, so none was compared.", "The gap in r²SCAN+rVV10 is typically 20 to 30% too narrow, by our tests."], "values": {"formation_energy_eV_per_atom": -1.046, "energy_above_hull_meV_per_atom": 0, "cohesive_energy_eV_per_atom": 4.0, "band_gap_eV": 1.56, "gap_is_direct": false, "least_direct_gap_eV": 1.62, "density_g_per_cm3": 5.31, "volume_Å3_per_atom": 33.68, "magnetic_order": "none", "formation_energy_with_spin_orbit_eV_per_atom": -1.04, "band_gap_with_spin_orbit_eV": 1.53, "least_direct_gap_with_spin_orbit_eV": 1.58, "dimensions_of_bonding": 3, "is_polar": true, "nearest_neighbours_Å": {"Si–Si": 2.37, "Si–Te": 2.5, "Ba–Te": 3.49}, "neighbours": {"Ba1": "9 Te (8 at 3.49 to 3.79 and 1 at 4.26 Å) and 2 Si at 4.00 and 4.12 Å [1 more Si at 4.74 Å]", "Ba2": "9 Te at 3.52 to 3.94 Å and 1 Si at 3.81 Å", "Si1 and Si2": "1 Si at 2.37 Å and 3 Te at 2.50 to 2.57 Å [SiTe₃, with angles of 96 to 121°]", "Te1, Te4 and Te5": "1 Si at 2.52 to 2.54 Å and 4 Ba at 3.49 to 3.68 Å", "Te2": "2 Si at 2.56 and 2.57 Å (98° apart) and 3 Ba (1 at 3.73, 1 at 3.94 and 1 at 4.26 Å)", "Te3": "1 Si at 2.50 Å and 3 Ba (1 at 3.54, 1 at 3.64 and 1 at 3.79 Å)"}, "lowest_mixture_of_other_formulas": [{"formula": "Ba2SiTe4", "space_group": "P2_1/m", "share_of_atoms": 0.778, "formation_energy_eV_per_atom": -1.28, "structure_is_from": "the Materials Project"}, {"formula": "Si2Te3", "space_group": "P1", "share_of_atoms": 0.185, "formation_energy_eV_per_atom": -0.097, "structure_is_from": "our own calculations"}, {"formula": "Si", "share_of_atoms": 0.037}], "energy_above_that_mixture_meV_per_atom": -33}, "structure": {"cell": {"a": 13.396, "b": 9.128, "c": 9.915}, "sites": [["Ba", "4a", 0.1657, 0.1051, 0], ["Ba", "4a", 0.1808, 0.0638, 0.4818], ["Si", "4a", 0.022, 0.3242, 0.6928], ["Si", "4a", 0.0605, 0.5282, 0.3553], ["Te", "4a", 0.0049, 0.9471, 0.2357], ["Te", "4a", 0.0514, 0.6723, 0.9535], ["Te", "4a", 0.081, 0.6998, 0.5499], ["Te", "4a", 0.2093, 0.3473, 0.7193], ["Te", "4a", 0.2059, 0.384, 0.2631]], "relaxed_in": "r²SCAN+rVV10", "before_relaxation": {"source": "a guess, made by putting other elements into another crystal's structure, and relaxing or resizing it with learned potentials", "space_group": "Pna2_1", "cell": {"a": 13.528, "b": 9.229, "c": 9.976}, "sites": [["Ba", "4a", 0.1648, 0.1079, 0], ["Ba", "4a", 0.1814, 0.0667, 0.4826], ["Si", "4a", 0.0211, 0.325, 0.6941], ["Si", "4a", 0.0622, 0.5342, 0.3583], ["Te", "4a", 0.0062, 0.9434, 0.2341], ["Te", "4a", 0.0491, 0.6655, 0.9551], ["Te", "4a", 0.0834, 0.7056, 0.5506], ["Te", "4a", 0.2062, 0.3487, 0.7196], ["Te", "4a", 0.2061, 0.3906, 0.2665]]}}, "notes_on_the_results": {"notes": ["Through its 9 Te, Ba1 shares faces with 5 Ba, edges with 3 Si, and corners with 8 Ba and 4 Si. Through its 9 Te, Ba2 shares faces with 5 Ba and 1 Si, an edge with 1 Si, and corners with 8 Ba and 6 Si. Through its 3 Te, Si1 shares a face with 1 Ba, edges with 2 Ba, and corners with 4 Ba and 1 Si (Si–Te–Si 98°). Through its 3 Te, Si2 shares edges with 2 Ba, and corners with 6 Ba and 1 Si (Si–Te–Si 98°).", "The relaxed crystal is itself among the listed phases, one built by analogy with a form of Ba₂Ge₂Te₅.", "No moments survive from a start with parallel spins.", "The band gap is indirect, from a point near k = (0.5, 0.5, 0.33) to the zone-boundary point k = (0, 0.5, 0.5). At their nearest, the two edges' k-points lie 0.26 Å⁻¹ apart. The least direct gap lies at the zone-boundary point k = (0, 0.5, 0.5). Here k is in the reciprocal axes of the conventional cell."], "on_the_method": {"known_error": "On compounds with a large volume per atom in our tests, it missed measured formation enthalpies by 0.06 eV per atom and volumes by 1.7% on average. Its competing phases and elements may have used any of our builds. Put on one zero, their energies agreed within 0.13 meV per atom in nine of ten, but about one magnetic run in fifty ended in another state."}}, "run_times": {"relaxation_and_ground_state": ["The learned potential PET-MAD, first guess at the structure, which DFT may not use (36 atoms): 10 s on 4 vCPUs (Intel Xeon).", "r²SCAN+rVV10 single point, 2 runs (36 atoms): 23 s (8 k-points, spin-polarised) and 23 s (36 k-points) on 16 vCPUs (AMD EPYC).", "r²SCAN+rVV10 single point (36 atoms, 8 k-points): 37 s on 4 vCPUs (AMD EPYC).", "r²SCAN+rVV10 relaxation (36 atoms, 8 k-points, 6 steps): 27 s on 16 vCPUs (AMD EPYC).", "r²SCAN+rVV10 single point with band energies, 2 runs (36 atoms, 8 k-points): 27 s (bands at 14 k-points) and 90 s (bands at 54 k-points) on 16 vCPUs (AMD EPYC).", "r²SCAN+rVV10+SOC single point with band energies (36 atoms, 8 k-points, bands at 13 k-points): 2.3 min on 16 vCPUs (AMD EPYC).", "Together these used 91 vCPU-minutes."]}}